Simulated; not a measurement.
{"formula": "AcAmZr2O7", "space_group": "Imma", "property": "relaxed structure and formation energy", "method": {"name": "r²SCAN", "program": "dft", "known_error": "On compounds of Pa to Cm in our tests, with or without rVV10, it missed over 50 measured formation enthalpies by 0.07 to 0.08 eV per atom and 147 volumes by 2.2% on average."}, "notes": ["DFT took every step of the relaxation. No distortion of lower symmetry was looked for, except any that an order of spins or orbitals brings, so the crystal may be unstable against one.", "The values with spin–orbit coupling rest on a further run, with no atom moved and the spins started along c. All the others leave it out. With Pa to Cm we haven't tested the coupling's effect on the formation energy against measurement, and it can differ much between functionals and between programs.", "The hull is built from a list of measured and predicted phases of these elements, in the same method. Most of those were relaxed by a learned potential and then loosely by DFT, which in a few left the potential's cell as it was.", "In our tests the cohesive energies of 22 transition metals missed by 0.4 eV per atom on average, and a compound carries its elements' errors in proportion.", "In our tests the cohesive energies of Th to Cm missed by up to 1 eV per atom.", "The density takes Am's mass number as 243.", "A label such as Zr1 counts that element's sites, in the structure's order.", "Our list of phases has no other structure of this formula, so none was compared.", "Nearly all the compounds of Am from which the hull is built are copies of like elements' compounds, so a missing competing phase is likelier than usual.", "A partly filled 5f shell has several states in r²SCAN, and a calculation can end in one that is up to 0.1 eV per atom above the lowest, with another gap and another ranking of the magnetic orders. In our tests against measurement, r²SCAN bound trivalent americium too weakly, by about 0.8 eV for each Am atom, and tetravalent by 0.4. So it can make americium divalent where it really isn't.", "The moments on americium are the spins alone, without the orbital moment. In trivalent americium, the usual kind, the orbital moment cancels the spin, so americium may really have no moment.", "With spin–orbit coupling a gap in r²SCAN is usually too narrow, so it needn't be nearer the real one than the gap without.", "r²SCAN can choose the wrong magnetic order, or give one to a crystal that really has none."], "caution": "Some of these results are doubtful; see the notes after them.", "values": {"formation_energy_eV_per_atom": -3.654, "energy_above_hull_meV_per_atom": 4, "cohesive_energy_eV_per_atom": 7.02, "band_gap_eV": 0.69, "gap_is_direct": false, "least_direct_gap_eV": 0.76, "density_g_per_cm3": 7.97, "volume_Å3_per_atom": 14.48, "magnetic_order": "ferromagnetic", "kind_of_order_is_decided_in_this_method": false, "net_moment_μB_per_formula_unit": 6.0, "formation_energy_with_spin_orbit_eV_per_atom": -3.662, "band_gap_with_spin_orbit_eV": 0.53, "dimensions_of_bonding": 3, "is_polar": false, "nearest_neighbours_Å": {"Zr–O": 2.1, "Am–O": 2.26, "Ac–O": 2.44}, "neighbours": {"Ac": "8 O (2 at 2.44 and 6 at 2.66 Å)", "Am": "8 O (2 at 2.26, 4 at 2.64 and 2 at 2.65 Å, the nearest two 180° apart)", "Zr1 and Zr2": "6 O at 2.10 to 2.11 Å [ZrO₆ octahedron, angles 82 to 98°]", "O1": "2 Am at 2.26 Å and 2 Ac at 2.44 Å", "O2": "2 Zr at 2.10 Å (131° apart) and 2 Ac at 2.66 Å", "O3": "2 Zr at 2.11 Å (130° apart) and 2 Am at 2.65 Å", "O4": "2 Zr at 2.11 Å (131° apart), 1 Am at 2.64 Å and 1 Ac at 2.66 Å"}, "shortest_distances_of_other_pairs_Å": {"Ac–Zr": 3.83, "Am–Am": 3.83, "Zr–Zr": 3.83, "Ac–Ac": 3.83, "Am–Zr": 3.83, "Ac–Am": 3.83}, "lowest_mixture_of_other_formulas": [{"formula": "Ac2Zr2O7", "space_group": "Fd-3m", "share_of_atoms": 0.5, "formation_energy_eV_per_atom": -3.772, "structure_is_by_analogy": true}, {"formula": "Am2Zr2O7", "space_group": "Fd-3m", "share_of_atoms": 0.5, "formation_energy_eV_per_atom": -3.545, "structure_is_by_analogy": true}], "energy_above_that_mixture_meV_per_atom": 4}, "structure": {"cell": {"a": 7.666, "b": 7.653, "c": 10.857}, "sites": [["Ac", "4c", 0.25, 0.25, 0.25], ["Am", "4a", 0, 0, 0], ["Zr", "4b", 0, 0, 0.5], ["Zr", "4d", 0.25, 0.25, 0.75], ["O", "4e", 0, 0.25, 0.1114], ["O", "4e", 0, 0.25, 0.4202], ["O", "4e", 0, 0.25, 0.8316], ["O", "16j", 0.2071, 0.0448, 0.6239]], "relaxed_in": "r²SCAN", "before_relaxation": {"source": "a guess, made by putting other elements into another crystal's structure, with its cell estimated from like compounds, by learned potentials and a fit to DFT's volumes", "space_group": "Imma", "cell": {"a": 7.651, "b": 7.658, "c": 10.834}, "sites": [["Ac", "4c", 0.25, 0.25, 0.25], ["Am", "4a", 0, 0, 0], ["Zr", "4b", 0, 0, 0.5], ["Zr", "4d", 0.25, 0.25, 0.75], ["O", "4e", 0, 0.25, 0.1157], ["O", "4e", 0, 0.25, 0.4202], ["O", "4e", 0, 0.25, 0.8304], ["O", "16j", 0.208, 0.0457, 0.6232]]}}, "notes_on_the_results": {"notes": ["Through its 8 O, Ac shares edges with 2 Ac, 4 Am and 6 Zr. Through its 8 O, Am shares edges with 4 Ac, 2 Am and 6 Zr. Through its 6 O, Zr1 shares edges with 4 Ac and 2 Am, and corners with 6 Zr (Zr–O–Zr 131°). Through its 6 O, Zr2 shares edges with 2 Ac and 4 Am, and corners with 6 Zr (Zr–O–Zr 130 to 131°).", "The formation energy is relative to fcc Ac, distorted double hcp Am (antiferromagnetic in r²SCAN, unlike the real metal), ω-Zr (lower in r²SCAN than its usual form) and O₂ molecules.", "The relaxed crystal is itself among the listed phases, one built by analogy with a form of LaNdZr₂O₇.", "Actinium and americium have no stable isotopes, so this crystal is radioactive.", "The magnetic order is undecided, since the lowest states are too close to rank with confidence.", "The band gap is indirect, from a point near k = (0.43, 0, 0.05) to the zone-boundary point k = (0, 0.5, 0.5). Both edges of the gap belong to the majority spin. The least direct gap within one spin lies at a point near k = (0, 0, 0.29). r²SCAN puts the filled 5f levels of americium too high and the empty ones too low, so the real gap may be much wider than r²SCAN's, as it was by 1.5 to 2 eV in our tests of three dioxides. Here k is in the reciprocal axes of the conventional cell.", "Spin–orbit coupling changes the gap by at most a third, and on average narrows the direct gaps by under a third of the least one, so the bands are taken not to be inverted by it."]}, "run_times": {"relaxation_and_ground_state": ["r²SCAN single point, 2 runs (22 atoms, spin-polarised): 61 s (48 k-points, light settings) and 62 s (3×3×3 k-mesh) on 4 vCPUs (Intel Xeon).", "r²SCAN single point, 11 runs (spin-polarised): from 22 s (22 atoms, 48 k-points, light settings) to 2.2 min (44 atoms, 32 k-points, light settings) on 16 vCPUs, summing to 10 min.", "r²SCAN relaxation (22 atoms, 72 k-points, spin-polarised, 6 steps): 1.8 min on 16 vCPUs (Intel Xeon).", "r²SCAN single point with band energies, 3 runs (22 atoms, spin-polarised): from 39 s (48 k-points, bands at 16 k-points) to 72 s (128 k-points, bands at 93 k-points) on 16 vCPUs (Intel Xeon), summing to 3.0 min.", "r²SCAN+SOC single point with band energies, 2 runs (22 atoms, 48 k-points): 6.1 min (bands at 16 k-points) and 17 min (with a search for the band edges over many further k-points) on 16 vCPUs (Intel Xeon).", "Together these used 10 vCPU-hours."]}}